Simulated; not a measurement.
{"formula": "Cs4Ag3SrF12", "space_group": "Im-3m", "property": "band gap", "method": {"name": "HSE06, without phonons or spin–orbit coupling", "program": "dft", "known_error": "We have no test on such magnets, and in our tests on 44 magnetic insulators of 3d metals HSE06 missed the measured gap by 0.7 eV on average."}, "notes": ["Whether the gap is direct is left open, since the calculated cell is nearly 4 copies of a smaller one, whose bands it folds together.", "The remaining notes are on the crystal's structure and ground state.", "Without a U, r²SCAN can turn an insulating oxide or halide with moments into a metal.", "r²SCAN can give a metal moments that are too large, or that the real one lacks, and can choose the wrong order."], "caution": "Some of these results are doubtful; see the notes after them.", "values": {"band_gap_eV": 1.17, "gap_type": null, "least_direct_gap_eV": null, "sizes_of_the_largest_moments_within_atomic_spheres_μB": {"Ag": 0.62, "F": 0.1}}, "structure": {"cell": {"a": 9.029}, "sites": [["Cs", "8c", 0.25, 0.25, 0.25], ["Ag", "6b", 0, 0.5, 0.5], ["Sr", "2a", 0, 0, 0], ["F", "12d", 0.25, 0, 0.5], ["F", "12e", 0.2616, 0, 0]], "relaxed_in": "r²SCAN", "starting_structure": "a calculated one from the Alexandria database"}, "ground_state": {"method": "r²SCAN", "program": "dft", "energy_above_hull_meV_per_atom": 41, "band_gap_eV": 0.0, "magnetic_order": "ferromagnetic"}, "notes_on_the_results": {"notes": ["HSE06's state is the lower of two that were found with the d or f orbitals filled differently, by 4 meV per atom.", "The structure was relaxed as a metal's, since r²SCAN leaves it no gap.", "The remaining notes are on the crystal's structure and ground state.", "The Ag ions lie on a symmetry axis and, by a rough count from the net moment, may have their d level partly filled, and no run started from a Jahn–Teller distortion that alternates from ion to ion. So r²SCAN could have missed a gap that needs such a distortion, or an order of the orbitals or charges."]}, "run_times": {"this_property": ["HSE06 single point with band energies (20 atoms, 4×4×4 k-mesh, bands at 2 k-points, spin-polarised): 2.4 min on 16 vCPUs (Intel Xeon).", "HSE06 single point with band energies, 4 runs (20 atoms, 4×4×4 k-mesh, spin-polarised): from 98 s (bands at 2 k-points) to 2.0 min (bands at 18 k-points) on 32 vCPUs (Intel Xeon), summing to 7.3 min.", "PBEsol+U single point, 2 runs (20 atoms, 2×2×2 k-mesh, spin-polarised): 12 s each on 4 vCPUs (Intel Xeon).", "PBEsol+U search for the lowest filling of the orbitals (20 atoms, 2×2×2 k-mesh, spin-polarised, light settings): 2.8 min on 4 vCPUs (Intel Xeon).", "Together these used 4.7 vCPU-hours."]}}